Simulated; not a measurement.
{"formula": "AgIn6Ga2", "space_group": "C2/m", "property": "plasma frequency and Fermi velocity", "method": {"name": "r²SCAN", "program": "The DFT code and BoltzTraP2 26.3.1", "known_error": "In our tests on 28 metals, its plasma frequencies missed the measured ones by 13% in the median and were mostly too high, most of all in the magnets Fe and FeSn, at 1.7 and 2.6 times the measured."}, "notes": ["BoltzTraP2 interpolated the bands from 5968 irreducible k-points. The sums over the Fermi surface are at 300 K, without spin–orbit coupling. The plasma frequency is Drude's, unscreened. All electrons are taken to have one mean free path λ, which isn't calculated. Correlations that make electrons heavier are left out."], "structure": {"cell": {"a": 10.167, "b": 6.542, "c": 6.574, "beta": 99.19}, "sites": [["Ag", "2a", 0, 0, 0], ["In", "4i", 0.3257, 0, 0.1244], ["In", "8j", 0.1004, 0.2625, 0.3406], ["Ga", "4i", 0.1607, 0, 0.7088]], "relaxed_in": "r²SCAN", "starting_structure": "a calculated one from the Alexandria database"}, "values": {"plasma_frequency_eV": 7.05, "rms_fermi_velocity_1e5_m_per_s": 11.3, "resistivity_times_mean_free_path_1e-16_ohm_m2": 11.6, "lowest_plasma_frequency_eV": 5.64, "highest_plasma_frequency_eV": 8.47, "resistivity_times_mean_free_path_along_best_axis_1e-16_ohm_m2": 8.35, "resistivity_times_mean_free_path_along_worst_axis_1e-16_ohm_m2": 17.0}, "ground_state": {"method": "r²SCAN", "program": "dft", "energy_above_hull_meV_per_atom": 75, "magnetic_order": "none"}, "notes_on_the_results": {"notes": ["The plasma frequency is 8.47 eV at 7° from the normal to the bc plane, 6.75 along b and 5.64 at 7° from c, with a root mean square of 7.05. On their own k-mesh, these sums have 0.36 states per eV and atom at the Fermi level.", "The resistivity times λ is 8.35 × 10⁻¹⁶ Ω m² at 8° from the normal to the bc plane, 12.5 along b and 17.0 at 8° from c, with a harmonic mean of 11.6."]}, "run_times": {"this_property": ["r²SCAN single point with band energies, 12 runs (9 atoms, 216 k-points): from 10 s (bands at 114 k-points) to 49 s (bands at 1,989 k-points) on 16 vCPUs (AMD EPYC), summing to 5.4 min.", "BoltzTraP2, band interpolation and Boltzmann transport, 4 runs (9 atoms, 7 bands): from 14 s (114 irreducible k-points) to 23 s (2,037 irreducible k-points) on 4 vCPUs (AMD EPYC), summing to 65 s.", "BoltzTraP2, band interpolation and Boltzmann transport (9 atoms, 7 bands, 5,968 irreducible k-points): 95 s on 32 vCPUs (Intel Xeon).", "Together these used 2.4 vCPU-hours."]}}